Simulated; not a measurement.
{"formula": "Mg2NiPd", "space_group": "Fm-3m", "property": "magnetic ground state among collinear orders", "method": {"name": "r²SCAN", "program": "dft", "known_error": "On metals of V to Ni other than oxides and halides in our tests, it told rightly whether a magnet has a net moment or is an antiferromagnet in 82 of 96, made strong magnets' net moments 14% too large on average, and gave moments to 13 of 22 that have no magnetic order. Its competing phases and elements may have used any of our builds. Put on one zero, their energies agreed within 0.13 meV per atom in nine of ten, but about one magnetic run in fifty ended in another state."}, "notes": ["The moments are spins alone, and a site's is that within a sphere whose radius is about 0.4 of its atom's shortest bond.", "Moments that are too large can reverse the polarisation's sign, as they do in iron.", "In our tests r²SCAN made most magnetic metals' net moments too large, a few by over half. A weak moment can be several times too large, and even a large one may not be real."], "caution": "Some of these results are doubtful; see the notes after them.", "values": {"magnetic_order": "ferromagnetic", "kind_of_order_is_decided_in_this_method": false, "net_moment_μB_per_formula_unit": 0.24, "magnetisation_T": 0.048, "site_moments_μB": {"Ni": 0.25, "Pd": 0.05}, "spin_polarisation_at_fermi_level_percent": -5, "list_of_orders": [{"order": "spins opposed in 2/3 of the Ni–Ni pairs at 4.37 Å (0.4 μB on Ni)", "energy_meV_per_magnetic_atom": -0.6}, {"order": "parallel spins", "energy_meV_per_magnetic_atom": 0}, {"order": "no moments", "energy_meV_per_magnetic_atom": 5.2}]}, "structure": {"cell": {"a": 6.182}, "sites": [["Mg", "8c", 0.25, 0.25, 0.25], ["Ni", "4a", 0, 0, 0], ["Pd", "4b", 0.5, 0.5, 0.5]], "relaxed_in": "r²SCAN", "starting_structure": "a calculated one from the Alexandria database"}, "ground_state": {"method": "r²SCAN", "program": "dft", "energy_above_hull_meV_per_atom": 56}, "notes_on_the_results": {"notes": ["By their coarse meshes of k-points, the list's energies can be several meV off.", "The polarisation is averaged over about 0.1 eV, and is negative since it favours the minority spin.", "The magnetic order is undecided, since the lowest states are too close to rank with confidence. The values are for one of them. DFT often gives a metal weak moments that the real one lacks, so this one's may not be real.", "This is the lowest state found from four collinear starts. The list's distances and energies, per Ni, are from rougher runs with fewer k-points, on the structure relaxed from parallel spins. With the full k-points, and relaxed only where that promised a gain, the best other state lies within 0.1 meV per Ni of it."]}}